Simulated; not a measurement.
{"formula": "Ba2CaPt9", "space_group": "R-3m", "property": "optical response and colour of a metal", "method": {"name": "r²SCAN", "program": "dft", "known_error": "In our tests on 21 metals, its reflectance near 633 nm missed the measured one by 4 percentage points in the median, but by 19 to 28 in copper, TiN and AuAl₂, and in an earlier test by 38 in VN."}, "notes": ["The spectrum is that of independent particles, without local fields or spin–orbit coupling. The free electrons' damping isn't calculated, but taken as 0.1 eV. The transitions between bands are smeared by 0.1 eV, and their lifetimes, which would smooth peaks and dips, are left out.", "A reflectance is a flat surface's at normal incidence, and the colour is that of its mirror reflection in daylight. They and ε are means over polarisations. The film is free-standing and has that mean ε, and the sunlight is AM1.5G. The sphere is far smaller than the wavelength, and a value for a range is a mean over photon energy.", "The lowest plasmon is taken as the first energy at which ε₁ rises through zero with an ε₂ under 2, or under 5 if that zero is sharp."], "structure": {"cell": {"a": 5.499, "c": 27.158}, "sites": [["Ba", "6c", 0, 0, 0.1406], ["Ca", "3a", 0, 0, 0], ["Pt", "3b", 0, 0, 0.5], ["Pt", "6c", 0, 0, 0.3321], ["Pt", "18h", 0.1662, 0.8338, 0.2533]], "relaxed_in": "r²SCAN", "starting_structure": "a calculated one from the Alexandria database"}, "values": {"unscreened_plasma_energy_of_free_electrons_eV": 3.07, "least_unscreened_plasma_energy_over_polarisations_eV": 2.38, "polarisation_of_plasmon_and_onset": "across c", "lowest_plasmon_eV": null, "interband_onset_eV": null, "reflectance_percent": {"450 nm": 52, "550 nm": 56, "633 nm": 60, "650 nm": 60}, "permittivity_at_633_nm": {"ε1": -5.7, "ε2": 22}, "interband_ε2": {"0.5 eV": 56, "0.75 eV": 35, "1 eV": 45, "1.25 eV": 32, "1.5 eV": 37, "2 eV": 21, "3 eV": 11, "5 eV": 6.0}, "plasmonic_quality_−ε1/ε2_at_633_nm": 0.26, "colour_CIELAB": {"L*": 80, "a*": 0, "b*": 5, "C*": 5}, "sunlight_absorbed_by_an_opaque_piece_percent": 40, "daylight_through_a_10_nm_film_percent": 24, "width_of_hyperbolic_range_eV": 0.0, "absorption_of_a_small_sphere_in_water_um2_per_um3": {"400 to 700 nm": 17, "700 to 1350 nm": 4.2}, "mean_interband_ε2_from_800_to_2500_nm": 38}, "ground_state": {"method": "r²SCAN", "program": "dft", "energy_above_hull_meV_per_atom": 61, "magnetic_order": "none"}, "notes_on_the_results": {"notes": ["The free electrons' plasma energy is 3.07 eV (3.4 across c and 2.4 along c). The plasmon is given for light polarised across c, where the crystal conducts best. That polarisation's ε₁ first rises through zero at 0.74 eV, but with an ε₂ of 33 that is too damped to count as a plasmon. That polarisation has no plasmon up to 24 eV.", "For light polarised across c, the ε₂ of the transitions between bands is already over 1 at 0.3 eV, the lowest energy that is looked at, so no onset is given.", "At 633 nm, by axis, ε is −3.3 + 19i across c and −11 + 27i along c. Depending on the polarisation, it reflects 56% across c and 66% along c, a contrast of 10 points.", "The absorption of a small sphere of it in water has no strong, clear peak between 0.5 and 5 eV, but rises to 76 μm² per μm³ by 5 eV. The sphere's plasmon needs ε₁ near −3.5 and a small ε₂.", "From 1.05 eV to 1.60 eV, ε₁ is negative for one polarisation and positive for another, and that is the widest of several such stretches. But to count as hyperbolic it has to be larger in size than ε₂ in both, and no such range is 0.05 eV wide. Within that stretch it comes nearest at 1.20 eV, where ε is −10 + 36i across c and 20 + 31i along c."]}, "run_times": {"this_property": ["r²SCAN single point with independent-particle optics (12 atoms, 256 k-points, 226 bands, k·p interpolation between the k-points): 4.2 min on 4 vCPUs (Intel Xeon)."]}}